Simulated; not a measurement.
{"formula": "Zr5Si3", "space_group": "P6_3/mcm", "property": "relaxed structure and ground state", "method": {"name": "PBE", "program": "VASP 6.6.1", "in_general": "The crystal is relaxed with density functional theory in VASP, a plane-wave PAW code, using PBE, a GGA functional, with spin. DFT starts from a learned potential's guess (PET-MAD or PET-OMat) where that lies near the starting structure, and from the starting structure too where the guess goes far. A few collinear magnetic orders are tried wherever a moment survives, and the relaxation keeps the starting symmetry unless such an order lowers it. All this is at 0 K, for perfectly ordered crystals, without zero-point energy, spin–orbit coupling, a Hubbard U or long-range dispersion forces. VASP gives the energies, forces and stresses, and our own optimiser moves the atoms and the cell, with the stress corrected for the finite cutoff."}, "values": {"volume_Å3_per_atom": 19.33, "density_g_per_cm3": 5.8, "formation_energy_eV_per_atom": -0.831, "band_gap_eV": 0.0, "magnetic_order": "none"}, "structure": {"cell": {"a": 8.002, "c": 5.576}, "sites": [["Zr", "4d", "1/3", "2/3", 0], ["Zr", "6g", 0.2536, 0, 0.25], ["Si", "6g", 0.6106, 0, 0.25]], "relaxed_in": "PBE", "starting_structure": "a measured one from the Crystallography Open Database", "before_relaxation": {"space_group": "P6_3/mcm", "cell": {"a": 7.886, "c": 5.558}, "sites": [["Zr", "4d", "1/3", "2/3", 0], ["Zr", "6g", 0.25, 0, 0.25], ["Si", "6g", 0.61, 0, 0.25]]}}, "measured": ["Measured at an unlisted temperature: a = 7.886 Å and c = 5.558 Å (Monatshefte für Chemie 84, 677, 1953; COD 1540890). The relaxed volume is 3.3% larger. In the measured cell, the relaxed fractional coordinates put every atom within 0.03 Å of its measured place."], "notes_on_the_results": {"notes": ["Relaxed Zr₅Si₃: space group P6_3/mcm, 16 atoms in the primitive cell, 19.33 Å³ per atom, 5.80 g/cm³", "Neighbours: Zr1 has 8 Zr (2 at 2.79 and 6 at 3.34 Å) and 6 Si at 2.84 Å. Zr2 has 5 Si (2 at 2.74, 1 at 2.86 and 2 at 2.99 Å) and 10 Zr (4 at 3.34, 4 at 3.45 and 2 at 3.51 Å). Si has 9 Zr at 2.74 to 2.99 Å. The shortest Si–Si distance is 3.30 Å.", "Formation energy: −0.831 eV per atom, from hcp Zr (space group P6_3/mmc) and Si (space group Fd-3m).", "Magnetism: no moments. No lower state came from starting with parallel spins.", "Band gap (PBE): none, so it is a metal. The density of states at the Fermi level, averaged over about 0.1 eV, is 0.44 per eV per atom."]}, "run_times": {"this_calculation": ["VASP, PBE single point, 4 runs (16 atoms): from 47 s (96 k-points, light settings) to 82 s (175 k-points) on 32 vCPUs (AMD EPYC), summing to 4.2 min.", "The learned potential PET-OMat, finite-difference Hessian to precondition DFT's relaxation, 2 runs (16 atoms): 10 s each on 4 vCPUs (Intel Xeon).", "VASP, PBE relaxation, 2 runs (16 atoms, 2 steps): 81 s (96 k-points) and 2.4 min (175 k-points) on 32 vCPUs.", "VASP, PBE single point with band energies (16 atoms, 175 k-points, bands at 68 k-points): 2.5 min on 32 vCPUs (AMD EPYC).", "Together these used 5.6 vCPU-hours."]}}